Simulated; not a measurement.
{"formula": "KNaS", "space_group": "Pnma", "property": "band gap under pressure", "method": {"name": "r²SCAN, from cells of slightly less and more volume with the shape and atoms relaxed, at 0 K", "program": "dft", "known_error": "In our tests of r²SCAN on nine mostly stiff crystals without moments, the gap's dE/d ln V was on average 1.0 eV from the measured one and its dE/dP 7 meV per GPa, though a soft crystal's error per GPa can be many times that."}, "notes": ["The remaining notes are on the crystal's structure and ground state.", "The gap in r²SCAN is typically 20 to 30% too narrow, by our tests."], "structure": {"cell": {"a": 7.783, "b": 4.632, "c": 8.297}, "sites": [["K", "4c", 0.0121, 0.25, 0.1845], ["Na", "4c", 0.146, 0.25, 0.5757], ["S", "4c", 0.282, 0.25, 0.8953]], "relaxed_in": "r²SCAN", "starting_structure": "a calculated one from the Materials Project"}, "values": {"gap_slope_with_pressure_meV_per_GPa": 160, "gap_slope_with_log_volume_eV": -4.39, "least_direct_gap_slope_with_log_volume_eV": -4.39, "hydrostatic_bulk_modulus_GPa": 27.4}, "ground_state": {"method": "r²SCAN", "program": "dft", "energy_above_hull_meV_per_atom": 0, "band_gap_eV": 3.22, "magnetic_order": "none"}, "notes_on_the_results": {"notes": ["With 2% less and more volume (steps of 0.02 in ln V), and the shape and atoms relaxed, the pressure changes by +0.57 and −0.52 GPa, which is a bulk modulus of 27.4 GPa. Each 1% of volume changes a by 0.34%, b by 0.24% and c by 0.42%.", "The r²SCAN gap changes by +89 meV when squeezed and by −86 meV when stretched, so dE/d ln V is −4.39 eV and dE/dP is 159.9 meV per GPa.", "The gap stays direct, so the least direct gap has nearly the same slope."]}, "run_times": {"this_property": ["r²SCAN relaxation in a fixed cell, 6 runs (12 atoms, 128 k-points): from 9 s (1 step) to 15 s (3 steps) on 16 vCPUs (AMD EPYC), summing to 71 s.", "r²SCAN single point with band energies, 3 runs (12 atoms, 45 k-points, bands at 39 k-points): 16 to 17 s each on 4 vCPUs (AMD EPYC), summing to 49 s.", "Together these used 22 vCPU-minutes."]}}